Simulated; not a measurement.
{"formula": "Pt4SnGe", "space_group": "C2/c", "property": "orbital make-up of the electronic states", "method": {"name": "r²SCAN, with Löwdin's projections of the states", "program": "our DFT code", "known_error": "In our tests on 61 crystals, our DFT code and VASP agreed within 0.05 eV on a centre and 1 point on a share nine times in ten, but another choice of orbitals often changes a share by 10 to 60% of itself, and typically moves a centre by 0.1 eV, or by 0.3 for an early metal's d and 0.7 for a metal's p."}, "notes": ["Our DFT code projects the states on free atoms' orbitals, made orthogonal by Löwdin's method, and our own script averages over energy, so counts and shares are approximate.", "A shell's centre is the mean energy of the middle 80% of its filled states, over all its element's atoms, and its marks are the means around their 10% and 90% points. Its count includes its share of the bonds, so a formally empty shell has one too.", "Energies are from the Fermi level, and states are counted down to −12 eV, or −17 for Sn 5s, Sn 5p, Ge 4s and Ge 4p. A shell may have gaps between its marks, so its centre is a mean and needn't be a level. Weight in a distant band can pull a mark far out, and the centre too.", "Densities of states are of both spins, and are converged to about 5%, except beside narrow peaks and in dips. Those at the Fermi level are averaged over about 0.1 eV, so beside a steep edge they take in its tail.", "The rest of the states lies in shells that aren't named, such as most elements' outer s, or in no orbital, as between the atoms. Most metals' empty p shells aren't projected on, so their neighbours' counts and shares take in part of that weight.", "These states are calculated without spin–orbit coupling, which would split Pt 5d and Sn 5p."], "values": {"filled_shells": {"Pt 5d": {"electrons_per_atom": 9.0, "centre_eV": -3.52, "lower_mark_eV": -5.8, "upper_mark_eV": -1.7}, "Sn 5s": {"electrons_per_atom": 1.4, "centre_eV": -8.22, "lower_mark_eV": -9.9, "upper_mark_eV": -2.3}, "Sn 5p": {"electrons_per_atom": 2.6, "centre_eV": -4.16, "lower_mark_eV": -6.8, "upper_mark_eV": -0.9}, "Ge 4s": {"electrons_per_atom": 1.4, "centre_eV": -10.54, "lower_mark_eV": -11.8, "upper_mark_eV": -4.0}, "Ge 4p": {"electrons_per_atom": 2.8, "centre_eV": -5.37, "lower_mark_eV": -7.1, "upper_mark_eV": -1.4}}, "states_at_the_fermi_level_per_eV_per_atom": 0.19, "mean_states_per_eV_per_atom_in_ranges_from_the_fermi_level": {"−1.5 to 0 eV": 0.38, "−0.3 to 0 eV": 0.21, "0 to 0.3 eV": 0.19, "0 to 1.5 eV": 0.37}, "shares_at_the_fermi_level_percent": {"Pt 5d": 44, "Sn 5p": 18, "Ge 4p": 16, "Sn 5s": 4, "Ge 4s": 3, "the rest": 17}, "states_at_the_fermi_level_per_eV_per_atom_of_its_element": {"Pt 5d": 0.12, "Sn 5s": 0.042, "Sn 5p": 0.2, "Ge 4s": 0.029, "Ge 4p": 0.18}}, "structure": {"cell": {"a": 14.437, "b": 4.166, "c": 7.096, "beta": 99.24}, "sites": [["Pt", "8f", 0.0787, 0.2046, 0.9407], ["Pt", "8f", 0.1911, 0.2634, 0.6466], ["Sn", "4e", 0, 0.2979, 0.25], ["Ge", "4c", 0.25, 0.25, 0]], "relaxed_in": "r²SCAN", "starting_structure": "a calculated one from the Alexandria database"}, "ground_state": {"method": "r²SCAN", "program": "our DFT code", "energy_above_hull_meV_per_atom": 89, "magnetic_order": "none"}, "notes_on_the_results": {"notes": ["Within 1.5 eV of the Fermi level the density of states, per eV and atom and averaged over about 0.1 eV, is highest (0.63) at the lower end of that range. Within 1.5 eV of the Fermi level it is lowest (0.18) at +0.05 eV."]}, "run_times": {"this_property": ["Our DFT code, r²SCAN single point with density of states (12 atoms, 405 k-points, 2,890-point k-mesh for the density of states): 3.1 min on 16 vCPUs (Intel Xeon)."]}}